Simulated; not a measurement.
{"formula": "BaCuP", "space_group": "P-6m2", "property": "Pockels effect", "method": {"name": "r²SCAN perturbation theory for χ⁽²⁾, the Raman tensors, the Born charges and the vibrations at Γ, in a clamped cell at 0 K and at low optical frequency", "program": "The DFT code, with our own scripts for combining those by Veithen, Gonze and Ghosez's formula", "known_error": "The error of these figures isn't known, since our tests against measurement counted no such run."}, "notes": ["Copper's filled 3d levels lie too high in r²SCAN, which often makes the gap far too narrow, so the electrons' response may be several times too large."], "caution": "Some of these results are doubtful; see the notes after them.", "values": {"largest_r_pm_per_V": null, "largest_n3r_pm_per_V": null, "largest_n3r_over_the_permittivity_along_the_field_pm_per_V": null}, "structure": {"cell": {"a": 4.176, "c": 4.614}, "sites": [["Ba", "1a", 0, 0, 0], ["Cu", "1d", "1/3", "2/3", 0.5], ["P", "1f", "2/3", "1/3", 0.5]], "relaxed_in": "r²SCAN", "starting_structure": "a calculated one from the Open Quantum Materials Database"}, "ground_state": {"method": "r²SCAN", "program": "dft", "energy_above_hull_meV_per_atom": 0, "magnetic_order": "none"}, "notes_on_the_results": {"notes": ["This run failed a check, so its figures are only in these notes, as calculated, and aren't given as values. In r²SCAN the gap is only 0.15 eV, under our limit of 0.3 eV, below which a response of third order may be far off.", "The electrons' response keeps r²SCAN's own gap, which is about 0.2 eV on its k-mesh, though a mesh can miss the band edges. The cell is clamped, as above its acoustic resonances, so the part that a piezoelectric strain adds is left out.", "r in pm/V, with its electrons' and its ions' parts in brackets, and x along a and z along c: r₂₂ = +2.14 (+1.83, +0.31), and symmetry gives the rest.", "The largest coefficient for any polarisation of the light and direction of the field is 2.14 pm/V, for light polarised along a and a field at θ = 90° from z and φ = 90° from x. The clamped permittivity along that field is 18.6.", "Of that coefficient, taken as positive, the electrons give +1.83 pm/V and the ions +0.31. The ions' largest part comes from the vibration at 234 cm⁻¹ (+0.34 pm/V, with its kinetic energy 79% on P and 20% on Cu).", "The electrons' refractive index n at low frequency is 3.532 for light polarised across c and 3.015 along it. A field E changes the refractive index n by −n³rE/2.", "The product n³r reaches 94.3 pm/V, for about the same light and field as r.", "The ratio of n³r to the clamped permittivity along the field reaches 5.07 pm/V, for about the same light and field as r.", "The remaining notes are on the crystal's structure and ground state.", "In r²SCAN, a gap as narrow as this crystal's is often half the real one, or less."]}, "run_times": {"this_property": ["r²SCAN DFPT Raman tensors and χ⁽²⁾ with their ground state (3 atoms, 180 k-points, 2,028-point k-mesh for the density and further k-points of its own for the field's response): 3.4 min on 16 vCPUs (AMD EPYC).", "r²SCAN DFPT Γ-point phonons, permittivity and Born charges with their ground state (3 atoms, 448 k-points, 3,150-point k-mesh for the density and further k-points of its own for the field's response): 63 s on 4 vCPUs (AMD EPYC).", "Together these used 59 vCPU-minutes."]}}